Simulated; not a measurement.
{"formula": "Y8GaAl2", "space_group": "C2/m", "property": "orbital make-up of the electronic states", "method": {"name": "r²SCAN, with Löwdin's projections of the states", "program": "our DFT code", "known_error": "In our tests on 61 crystals, our DFT code and VASP agreed within 0.05 eV on a centre and 1 point on a share nine times in ten, but another choice of orbitals often changes a share by 10 to 60% of itself, and typically moves a centre by 0.1 eV, or by 0.3 for an early metal's d and 0.7 for a metal's p."}, "notes": ["Our DFT code projects the states on free atoms' orbitals, made orthogonal by Löwdin's method, and our own script averages over energy, so counts and shares are approximate.", "A shell's centre is the mean energy of the middle 80% of its filled states, over all its element's atoms, and its marks are the means around their 10% and 90% points. Its count includes its share of the bonds, so a formally empty shell has one too.", "Energies are from the Fermi level, and states are counted down to −17 eV. A shell may have gaps between its marks, so its centre is a mean and needn't be a level. Weight in a distant band can pull a mark far out, and the centre too.", "Densities of states are of both spins, and are converged to about 5%, except beside narrow peaks and in dips. Those at the Fermi level are averaged over about 0.1 eV, so beside a steep edge they take in its tail.", "The rest of the states lies in shells that aren't named, such as most elements' outer s, or in no orbital, as between the atoms. Most metals' empty p shells aren't projected on, so their neighbours' counts and shares take in part of that weight.", "The d shell of Y is wide enough to take in part of the neighbours' states, so its weight in the filled states and at the Fermi level can be too high."], "caution": "The crystal's structure or ground state is in some doubt; see the notes after the results.", "structure": {"cell": {"a": 18.767, "b": 5.066, "c": 6.725, "beta": 104.58}, "sites": [["Y", "4i", 0.0918, 0, 0.4598], ["Y", "4i", 0.1564, 0, 0.9768], ["Y", "4i", 0.2896, 0, 0.6912], ["Y", "4i", 0.4773, 0, 0.2228], ["Ga", "2a", 0, 0, 0], ["Al", "4i", 0.316, 0, 0.2548]], "relaxed_in": "r²SCAN", "starting_structure": "a calculated one from the Alexandria database"}, "values": {"filled_shells": {"Y 4d": {"electrons_per_atom": 2.0, "centre_eV": -1.23, "lower_mark_eV": -3.6, "upper_mark_eV": -0.2}, "Ga 4s": {"electrons_per_atom": 1.2, "centre_eV": -6.4, "lower_mark_eV": -6.8, "upper_mark_eV": -4.4}, "Ga 4p": {"electrons_per_atom": 2.5, "centre_eV": -1.77, "lower_mark_eV": -3.0, "upper_mark_eV": -0.6}, "Al 3p": {"electrons_per_atom": 2.5, "centre_eV": -1.67, "lower_mark_eV": -3.0, "upper_mark_eV": -0.6}}, "states_at_the_fermi_level_per_eV_per_atom": 0.82, "mean_states_per_eV_per_atom_in_ranges_from_the_fermi_level": {"−1.5 to 0 eV": 0.96, "−0.3 to 0 eV": 0.89, "0 to 0.3 eV": 0.92, "0 to 1.5 eV": 1.04}, "shares_at_the_fermi_level_percent": {"Y 4d": 81, "Al 3p": 5, "Ga 4p": 4, "the rest": 9}, "states_at_the_fermi_level_per_eV_per_atom_of_its_element": {"Y 4d": 0.92, "Ga 4s": 0.018, "Ga 4p": 0.38, "Al 3p": 0.24}}, "ground_state": {"method": "r²SCAN", "program": "our DFT code", "energy_above_hull_meV_per_atom": 64, "magnetic_order": "ferromagnetic"}, "notes_on_the_results": {"notes": ["Within 1.5 eV of the Fermi level the density of states, per eV and atom and averaged over about 0.1 eV, is highest (1.19) at +1.15 eV. Within 1.5 eV of the Fermi level it is lowest (0.81) at −0.05 eV.", "The remaining notes are on the crystal's structure and ground state.", "DFT often gives a metal weak moments that the real one lacks, so this one's may not be real."]}, "run_times": {"this_property": ["Our DFT code, r²SCAN single point with density of states, 2 runs (11 atoms, 294 k-points, 1,960-point k-mesh for the density of states, spin-polarised): 4.1 to 7.7 min each on 16 vCPUs (AMD EPYC)."]}}